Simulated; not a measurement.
{"formula": "La4Sb2PTe", "space_group": "P2/m", "property": "orbital make-up of the electronic states", "method": {"name": "r²SCAN+rVV10, with Löwdin's projections of the states", "program": "our DFT code", "known_error": "In our tests on 61 crystals, our DFT code and VASP agreed within 0.05 eV on a centre and 1 point on a share nine times in ten, but another choice of orbitals often changes a share by 10 to 60% of itself, and typically moves a centre by 0.1 eV, or by 0.3 for an early metal's d and 0.7 for a metal's p."}, "notes": ["Our DFT code projects the states on free atoms' orbitals, made orthogonal by Löwdin's method, and our own script averages over energy, so counts and shares are approximate.", "A shell's centre is the mean energy of the middle 80% of its filled states, over all its element's atoms, and its marks are the means around their 10% and 90% points. Its count includes its share of the bonds, so a formally empty shell has one too.", "Energies are from the Fermi level, and states are counted down to −12 eV, or −17 for La 5d, Sb 5s, Sb 5p, P 3p, Te 5s and Te 5p. A shell may have gaps between its marks, so its centre is a mean and needn't be a level. Weight in a distant band can pull a mark far out, and the centre too.", "Densities of states are of both spins, and are converged to about 5%, except beside narrow peaks and in dips. Those at the Fermi level are averaged over about 0.1 eV, so beside a steep edge they take in its tail.", "The rest of the states lies in shells that aren't named, such as most elements' outer s, or in no orbital, as between the atoms. Most metals' empty p shells aren't projected on, so their neighbours' counts and shares take in part of that weight.", "The d shell of La is wide enough to take in part of the neighbours' states, so its weight in the filled states and at the Fermi level can be too high.", "The f shell of La is empty in the free atom, so its count is mixed in from other states, and its weight in the filled states and at the Fermi level depends much on the projection.", "These states are calculated without spin–orbit coupling, which would split Sb 5p and Te 5p."], "structure": {"cell": {"a": 7.804, "b": 4.511, "c": 7.857, "beta": 109.35}, "sites": [["La", "2m", 0.2621, 0, 0.7664], ["La", "2n", 0.2535, 0.5, 0.2372], ["Sb", "1a", 0, 0, 0], ["Sb", "1f", 0, 0.5, 0.5], ["P", "1e", 0.5, 0.5, 0], ["Te", "1g", 0.5, 0, 0.5]], "relaxed_in": "r²SCAN+rVV10", "starting_structure": "a calculated one from the Alexandria database"}, "values": {"filled_shells": {"La 5d": {"electrons_per_atom": 2.0, "centre_eV": null, "lower_mark_eV": null, "upper_mark_eV": -0.9}, "La 4f": {"electrons_per_atom": 0.2, "centre_eV": -1.95, "lower_mark_eV": -4.7, "upper_mark_eV": -0.6}, "Sb 5s": {"electrons_per_atom": 1.5, "centre_eV": -8.98, "lower_mark_eV": -9.2, "upper_mark_eV": -8.6}, "Sb 5p": {"electrons_per_atom": 3.7, "centre_eV": -2.14, "lower_mark_eV": -3.2, "upper_mark_eV": -1.4}, "P 3p": {"electrons_per_atom": 3.9, "centre_eV": -2.46, "lower_mark_eV": -3.1, "upper_mark_eV": -1.6}, "Te 5s": {"electrons_per_atom": 1.6, "centre_eV": -11.99, "lower_mark_eV": -12.1, "upper_mark_eV": -11.8}, "Te 5p": {"electrons_per_atom": 4.4, "centre_eV": -3.78, "lower_mark_eV": -4.3, "upper_mark_eV": -2.5}}, "states_at_the_fermi_level_per_eV_per_atom": 0.28, "mean_states_per_eV_per_atom_in_ranges_from_the_fermi_level": {"−1.5 to 0 eV": 0.24, "−0.3 to 0 eV": 0.24, "0 to 0.3 eV": 0.4, "0 to 1.5 eV": 0.78}, "shares_at_the_fermi_level_percent": {"La 5d": 73, "La 4f": 11, "Sb 5p": 7, "P 3p": 3, "Te 5p": 2, "the rest": 4}, "states_at_the_fermi_level_per_eV_per_atom_of_its_element": {"La 5d": 0.41, "La 4f": 0.063, "Sb 5s": 0.001, "Sb 5p": 0.08, "P 3p": 0.06, "Te 5s": 0.002, "Te 5p": 0.048}}, "ground_state": {"method": "r²SCAN+rVV10", "program": "our DFT code", "energy_above_hull_meV_per_atom": 44, "magnetic_order": "none"}, "notes_on_the_results": {"notes": ["Part of La 5d lies far down, among the s bands, which pull its lower mark down to −7.7 eV, and can pull its centre too, which comes out at −2.79 eV, so neither is given as a value.", "Within 1.5 eV of the Fermi level the density of states, per eV and atom and averaged over about 0.1 eV, is highest (1.79) at the upper end of that range. Within 1.5 eV of the Fermi level it is lowest (0.042) at −0.80 eV."]}, "run_times": {"this_property": ["Our DFT code, r²SCAN+rVV10 single point with density of states (8 atoms, 200 k-points, 1,215-point k-mesh for the density of states): 40 s on 16 vCPUs (AMD EPYC)."]}}